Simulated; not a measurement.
{"formula": "BaCo2Al9", "space_group": "P6/mmm", "property": "orbital make-up of the electronic states", "method": {"name": "r²SCAN, with Löwdin's projections of the states", "program": "our DFT code", "known_error": "In our tests on 61 crystals, our DFT code and VASP agreed within 0.05 eV on a centre and 1 point on a share nine times in ten, but another choice of orbitals often changes a share by 10 to 60% of itself, and typically moves a centre by 0.1 eV, or by 0.3 for an early metal's d and 0.7 for a metal's p."}, "notes": ["Our DFT code projects the states on free atoms' orbitals, made orthogonal by Löwdin's method, and our own script averages over energy, so counts and shares are approximate.", "A shell's centre is the mean energy of the middle 80% of its filled states, over all its element's atoms, and its marks are the means around their 10% and 90% points. Its count includes its share of the bonds, so a formally empty shell has one too.", "Energies are from the Fermi level, and states are counted down to −12 eV, or −17 for Ba 5p and Al 3p. A shell may have gaps between its marks, so its centre is a mean and needn't be a level. Weight in a distant band can pull a mark far out, and the centre too.", "Densities of states are of both spins, and are converged to about 5%, except beside narrow peaks and in dips. Those at the Fermi level are averaged over about 0.1 eV, so beside a steep edge they take in its tail.", "The rest of the states lies in shells that aren't named, such as most elements' outer s, or in no orbital, as between the atoms. Most metals' empty p shells aren't projected on, so their neighbours' counts and shares take in part of that weight.", "The empty d shell of Ba is projected on for the shares, and not for the counts.", "The d shell of Ba is wide enough to take in part of the neighbours' states, so its weight at the Fermi level can be too high.", "These states are calculated without spin–orbit coupling, which would split Ba 5p."], "structure": {"cell": {"a": 7.882, "c": 3.949}, "sites": [["Ba", "1a", 0, 0, 0], ["Co", "2c", "1/3", "2/3", 0], ["Al", "3f", 0.5, 0, 0], ["Al", "6m", 0.2168, 0.4336, 0.5]], "relaxed_in": "r²SCAN", "starting_structure": "a calculated one, made by putting other elements into a structure from the Materials Project or the Crystallography Open Database and relaxing it with the learned potential PET-OMat"}, "values": {"filled_shells": {"Ba 5p": {"electrons_per_atom": 5.9, "centre_eV": -13.87, "lower_mark_eV": -14.1, "upper_mark_eV": -12.8}, "Co 3d": {"electrons_per_atom": 8.1, "centre_eV": -2.09, "lower_mark_eV": -3.6, "upper_mark_eV": -0.9}, "Al 3p": {"electrons_per_atom": 2.3, "centre_eV": -3.55, "lower_mark_eV": -8.0, "upper_mark_eV": -0.8}}, "states_at_the_fermi_level_per_eV_per_atom": 0.13, "mean_states_per_eV_per_atom_in_ranges_from_the_fermi_level": {"−1.5 to 0 eV": 0.52, "−0.3 to 0 eV": 0.19, "0 to 0.3 eV": 0.11, "0 to 1.5 eV": 0.31}, "shares_at_the_fermi_level_percent": {"Al 3p": 53, "Co 3d": 23, "Ba 5d": 10, "the rest": 14}, "states_at_the_fermi_level_per_eV_per_atom_of_its_element": {"Ba 5d": 0.16, "Co 3d": 0.18, "Al 3p": 0.094}}, "ground_state": {"method": "r²SCAN", "program": "our DFT code", "energy_above_hull_meV_per_atom": 0, "magnetic_order": "none"}, "notes_on_the_results": {"notes": ["Within 1.5 eV of the Fermi level the density of states, per eV and atom and averaged over about 0.1 eV, is highest (0.93) at −1.05 eV. It stays above half of that from −1.28 to −0.48 eV. Within 1.5 eV of the Fermi level it is lowest (0.085) at +0.40 eV."]}, "run_times": {"this_property": ["Our DFT code, r²SCAN single point with density of states, 2 runs (12 atoms, 225 k-points, 1,700-point k-mesh for the density of states): 12 to 14 s each on 16 vCPUs (AMD EPYC).", "Of these, the runs added for the analysis of the shells (methods run: r²SCAN) used 3.2 vCPU-minutes.", "Of these, the runs added for the analysis of the Fermi level (methods run: r²SCAN) used 3.7 vCPU-minutes.", "A calculation may also rest on runs that weren't added for it."]}}